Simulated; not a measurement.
{"formula": "MgZn4Al2", "space_group": "I4/mmm", "property": "relaxed structure and formation energy", "method": {"name": "r²SCAN", "program": "dft", "known_error": "On alloys and other crystals with few anions or none in our tests, it missed measured formation enthalpies by 0.05 eV per atom and volumes by 1.5% on average. Its competing phases and elements may have used any of our builds. Put on one zero, their energies agreed within 0.13 meV per atom in nine of ten, but about one magnetic run in fifty ended in another state."}, "notes": ["A learned potential took the relaxation's first steps, and DFT finished it. No distortion of lower symmetry was looked for, except any that an order of spins or orbitals brings, so the crystal may be unstable against one.", "The hull is built from a list of measured and predicted phases of these elements, in the same method. Most of those were relaxed by a learned potential and then loosely by DFT, which in a few left the potential's cell as it was.", "The states at the Fermi level are averaged over about 0.1 eV.", "The formation energy is relative to hcp Mg, hcp Zn and fcc Al.", "Our list of phases has no other structure of this formula, so none was compared."], "values": {"formation_energy_eV_per_atom": 0.008, "energy_above_hull_meV_per_atom": 83, "cohesive_energy_eV_per_atom": 2.1, "band_gap_eV": 0.0, "states_at_fermi_level_per_eV_per_atom": 0.27, "unenhanced_sommerfeld_coefficient_mJ_per_K2_per_mol_of_atoms": 0.64, "density_g_per_cm3": 5.04, "volume_Å3_per_atom": 16.01, "magnetic_order": "none", "dimensions_of_bonding": 3, "is_polar": false, "nearest_neighbours_Å": {"Al–Al": 2.57, "Zn–Zn": 2.57, "Mg–Zn": 2.85}, "neighbours": {"Mg": "12 Zn (4 at 2.85 and 8 at 3.15 Å)", "Zn": "4 Zn (2 at 2.57 and 2 at 2.77 Å), 4 Al at 2.71 Å and 3 Mg (1 at 2.85 and 2 at 3.15 Å)", "Al": "2 Al at 2.57 Å and 8 Zn at 2.71 Å"}, "shortest_distances_of_other_pairs_Å": {"Mg–Al": 3.54}, "lowest_mixture_of_other_formulas": [{"formula": "Mg2Zn11", "space_group": "Pm-3", "share_of_atoms": 0.531, "formation_energy_eV_per_atom": -0.084, "structure_is_from": "the Materials Project"}, {"formula": "Al", "share_of_atoms": 0.286}, {"formula": "MgZn2", "space_group": "P6_3/mmc", "share_of_atoms": 0.184, "formation_energy_eV_per_atom": -0.165, "structure_is_from": "the Materials Project"}], "energy_above_that_mixture_meV_per_atom": 83}, "structure": {"cell": {"a": 6.6, "c": 5.144}, "sites": [["Mg", "2a", 0, 0, 0], ["Zn", "8h", 0.3052, 0.3052, 0], ["Al", "4d", 0, 0.5, 0.25]], "relaxed_in": "r²SCAN", "before_relaxation": {"source": "a calculated one from the Alexandria database", "space_group": "C2/m", "cell": {"a": 8.37, "b": 6.766, "c": 5.172, "beta": 126.69}, "sites": [["Mg", "2a", 0, 0, 0], ["Zn", "8j", 0.1955, 0.1951, 0.6933], ["Al", "4i", 0.4949, 0, 0.2455]]}}, "notes_on_the_results": {"notes": ["The crystal's relaxation began in space group C2/m with 7 atoms in the primitive cell, and ended within 0.03 Å of the higher symmetry of space group I4/mmm.", "No lower state came from starting with parallel spins."]}, "run_times": {"relaxation_and_ground_state": ["The learned potential PET-MAD, first guess at the structure, which DFT may not use (7 atoms): 14 s on 4 vCPUs (AMD EPYC).", "r²SCAN single point, 4 runs (7 atoms): from 8 s (7×7×7 k-mesh, light settings) to 19 s (7×7×7 k-mesh, spin-polarised, light settings) on 4 vCPUs, summing to 51 s.", "r²SCAN relaxation, 2 runs (7 atoms, 6 steps): 11 s (320 k-points) and 16 s (768 k-points) on 16 vCPUs (AMD EPYC).", "r²SCAN single point with band energies (7 atoms, 360 k-points, bands at 216 k-points): 16 s on 4 vCPUs (AMD EPYC).", "Together these used 13 vCPU-minutes."]}}